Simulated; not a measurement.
{"film": "amorphous ZnSnO₃", "guest": "Y", "method": "Plane-wave PAW DFT in our DFT code, at Γ, in fixed periodic cells with one added atom of the guest. Many starts were proposed by a learned potential, and r²SCAN found every structure here, with a cutoff of 330 eV, coarse grids and a held total spin. Energies are single points at those structures, with a free spin and the program's search for lower electronic states, in r²SCAN, r²SCAN+rVV10 and PBEsol at 570 eV, and in HSE06 and DD-PBE0 at 510 eV. (The cutoffs are smooth, and the program's warnings quote their upper ends, 10% higher.) Another method may prefer another site, spin or path than r²SCAN's. DD-PBE0 is PBE0 with 1/ε∞ of exact exchange, here 0.24. A full shell with a wide gap was tested for a magnetic state only in r²SCAN. There is no spin–orbit coupling, and no thermal or zero-point term. A cell's highest filled and lowest empty Kohn–Sham levels are given where they lie at the guest, shifted for its images, which can put them outside the gap.", "cells": "The film is modelled by 6 periodic cells, with no surface, which were chosen from 8 for a low energy and a wide gap. First the learned potential PET-MAD-S 1.6 quenched them from the melt at a median rate of about 60 K/ps, with springs to keep hot anions from pairing. r²SCAN, in an earlier build of our DFT code, then aged each by keeping whichever of over 100 local disturbances lowered it, and r²SCAN+rVV10 relaxed it to zero stress. This record uses 2 of them.", "check_against_measurements": "We found no measured energy of solution or charge level to check these against. Ten ions' bonds in silica, two silicate glasses and As₂Se₃ were a mean of 3.7% from those in X-ray absorption, and mostly too long, which missed our mark of 3%. The measured ions have compensating charges nearby, which these lack, and six are in a glass of another composition.", "known_errors": "Cells scatter by a median 0.14 eV, and in 10 trials another seed's first search moved the stablest energy by a mean of 0.15 eV (each about 6% of a typical one), and at worst by 0.65 eV. In cells four times as large, 9 energies at charge +1 moved by a mean of 0.02 eV (about 1%), 16 at +2 by 0.10 eV (2%), and 10 at higher charges by 0.25 eV (5%), and at worst by 0.53 eV. About a tenth of charged sites have a potential that is centred away from the guest, and can be further off. VASP's r²SCAN, at the same structures, differed from 21 energies of solution by a mean of 0.04 eV (1.5%). A search twice as hard found a site over 0.1 eV lower for 16 of 81 charges, and ended that much higher for 3. Real films have rarer and deeper sites, and other defects, than a few small cells do, and their density may differ.", "film_alone": {"atoms_in_a_cell": {"O": 63, "Sn": 21, "Zn": 21}, "density_g_per_cm3": 6.42, "r²SCAN_permittivity_at_Γ_as_a_median_of_three_cells": {"static": 15.03, "optical": 4.12}, "gap_at_Γ_eV": {"r²SCAN": 1.27, "r²SCAN+rVV10": 1.23, "PBEsol": 0.72, "HSE06": 2.41, "DD-PBE0": 3.04}}, "definitions": "An energy of solution is that of moving one atom from its own crystal (hcp Y, relaxed in each semilocal method on a dense mesh), or from the vacuum, to the lowest site found in a cell. Any electrons go to or from the middle of that method's gap. A real contact sets another Fermi level, and each eV higher adds the charge × 1 eV, so a negative energy needn't mean that the metal dissolves. A charge is the whole cell's, and needn't be the guest's oxidation state. Its images are corrected by Kumagai and Oba's scheme. Charges from 0 to +3 were tried. A learned potential relaxed over 100 starts in a cell, in its voids and its bonds, and at each charge r²SCAN relaxed the lowest few and some others. In cell 1 r²SCAN also started from low sites found there for La, In and Rh. In cell 2 r²SCAN also started from low sites found there for In, Ir and Au. The guest replaces no atom, so a slow reaction with the film could end lower. A charge has values only if r²SCAN leaves no loose electron, hole or spin in the film in at least half of the cells, though the film's own bonds may take up or give a pair of electrons. A level under 0 or over the gap lies in a band. Two of the film's atoms count as bonded up to 0.33 Å over their covalent radii's sum, unless both are Si, Ge, B or P and they share two or more N, O or C neighbours. A bond is listed as broken or made only if their distance also changes by over 0.5 Å, and a metal's contacts with metals, Si or Ge aren't listed.", "stablest_charge_at_mid-gap": {"r²SCAN": "+3", "r²SCAN+rVV10": "+3", "PBEsol": "+3", "HSE06": "+3", "DD-PBE0": "+3"}, "its_mean_energy_of_solution_eV": {"from_its_crystal": {"r²SCAN": -8.56, "r²SCAN+rVV10": -8.87, "PBEsol": -8.66}, "from_the_free_atom": {"r²SCAN": -12.67, "r²SCAN+rVV10": -13.2, "PBEsol": -13.27, "HSE06": -13.2, "DD-PBE0": -13.27}}, "references'_moments_μB": {"the_free_atom": 1.0, "an_atom_of_its_crystal": {"r²SCAN": 0.7, "r²SCAN+rVV10": 0.6, "PBEsol": 0.0}}, "methods_agree_on": {"the_sign_from_its_crystal": true, "the_sign_from_the_free_atom": true}, "by_charge": {"+3": {"mean_from_its_crystal_eV": {"r²SCAN": -8.56, "r²SCAN+rVV10": -8.87, "PBEsol": -8.66}, "mean_from_the_free_atom_eV": {"r²SCAN": -12.67, "r²SCAN+rVV10": -13.2, "PBEsol": -13.27, "HSE06": -13.2, "DD-PBE0": -13.27}, "r²SCAN_lowest_sites": {"cell 1": {"from_its_crystal_eV": -8.33, "charge_correction_in_that_eV": 0.86, "film's_bonds_changed": {"broken": {"Zn–O": 4, "Sn–O": 2}, "made": {"Sn–O": 3, "Zn–O": 5}}, "neighbours_Å": "O 2.11, O 2.30, O 2.31, O 2.32, O 2.38, O 2.41, O 2.76, O 3.12", "guest's_Bader_charge_e": 2.28, "cell's_moment_μB": 0, "atoms_within_3.6_Å_of_the_guest_xyz": "O -1.10 1.52 -0.95; O -1.51 -1.71 -0.30; O -0.48 -0.55 2.19; O 2.06 0.20 1.05; O 1.16 -1.74 -1.13; O 1.56 1.19 -1.40; O -0.73 2.08 1.66; O -0.75 -0.69 -2.95; Sn -0.61 -2.49 -1.96; Zn 2.31 -0.42 -2.24; Zn 0.18 2.34 -2.27; Sn 1.53 -0.33 2.94; Sn 2.95 1.85 -0.09; Zn -0.98 -3.23 0.89; O 0.95 -2.98 1.61; Sn -1.72 0.89 2.99"}, "cell 2": {"from_its_crystal_eV": -8.79, "charge_correction_in_that_eV": 1.06, "film's_bonds_changed": {"broken": {"Zn–O": 1}, "made": {"Zn–O": 1}}, "neighbours_Å": "O 2.26, O 2.35, O 2.36, O 2.37, O 2.42, O 2.46, O 2.46, O 2.66, O 2.75", "guest's_Bader_charge_e": 2.26, "cell's_moment_μB": 0, "atoms_within_3.6_Å_of_the_guest_xyz": "O -1.16 -1.85 -0.57; O 0.87 -1.49 1.59; O -0.20 2.35 -0.11; O -1.99 -0.28 1.26; O 0.63 0.90 -2.16; O 2.33 0.73 -0.32; O 0.75 1.13 2.06; O 1.61 -1.77 -1.17; O -2.26 0.55 -1.46; Zn -1.03 -1.72 2.37; Sn 1.78 2.48 0.84; Sn -2.98 -1.09 -0.45; Zn -0.09 -2.50 -2.04; Sn 2.36 -0.19 -2.26; Zn -1.14 0.25 -3.12; Sn 0.41 2.89 -2.01; Sn 2.32 -2.62 0.61"}}}}, "charges_with_no_value": {"0": "In r²SCAN an electron lies in the film, away from the guest, in most or all of the cells.", "+1": "In r²SCAN an electron lies in the film, away from the guest, in most or all of the cells.", "+2": "In r²SCAN an electron lies in the film, away from the guest, in most or all of the cells."}, "run_times": ["the guest's starting places, by geometry alone, 2 runs: 7 to 8 s each on 4 vCPUs (AMD EPYC 9755).", "relaxations with a learned potential, and not DFT, 16 runs (106 atoms): 6 to 22 s each on one shared H100.", "relaxations at each charge, in r²SCAN at the searches' cutoff, in our DFT code, 2 runs (106 atoms): 44 to 49 s each on one H100.", "relaxations at each charge, in r²SCAN at the searches' cutoff, in our DFT code, 3 runs (106 atoms): 3 to 298 s each on 4 vCPUs (AMD EPYC 9755).", "relaxations of the film with the guest taken out, in r²SCAN at the searches' cutoff, in our DFT code, 3 runs (105 atoms): 99 to 216 s each on 4 vCPUs (AMD EPYC 9755).", "single points in r²SCAN, with the search for lower states, in our DFT code, 2 runs (105 atoms): 59 to 125 s each on 8 vCPUs (AMD EPYC 9755).", "single points in r²SCAN, then r²SCAN+rVV10, then PBEsol, with the search for lower states, in our DFT code, 4 runs (105 to 106 atoms): 123 to 215 s each on 8 vCPUs (AMD EPYC, AMD EPYC 9755).", "single points in HSE06, then DD-PBE0, with the search for lower states, in our DFT code, 2 runs (105 atoms): 32 to 37 s each on one H200.", "single points in HSE06, then DD-PBE0, with the search for lower states, in our DFT code, 2 runs (106 atoms): 35 to 39 s each on one H100.", "the free atom in r²SCAN, in our DFT code (1 atoms): 145 s on 8 vCPUs (AMD EPYC).", "the free atom in r²SCAN+rVV10, in our DFT code (1 atoms): 207 s on 8 vCPUs (AMD EPYC).", "the free atom in PBEsol, in our DFT code (1 atoms): 84 s on 8 vCPUs (AMD EPYC).", "the free atom in HSE06, in our DFT code (1 atoms): 171 s on 8 vCPUs (AMD EPYC).", "the free atom in DD-PBE0, in our DFT code (1 atoms): 124 s on 8 vCPUs (AMD EPYC).", "the guest's own crystal, relaxed in r²SCAN, in our DFT code (2 atoms): 64 s on 8 vCPUs (AMD EPYC).", "the guest's own crystal, relaxed in r²SCAN+rVV10, in our DFT code (2 atoms): 63 s on 8 vCPUs (AMD EPYC).", "the guest's own crystal, relaxed in PBEsol, in our DFT code (2 atoms): 26 s on 8 vCPUs (AMD EPYC)."]}